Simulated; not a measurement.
{"formula": "Ag3TaS4", "space_group": "P-43m", "property": "lattice thermal conductivity", "of": {"temperature_K": 600}, "method": {"name": "the phonons' Boltzmann equation with three-phonon, four-phonon and isotope scattering, and wave-like tunnelling between branches, on forces from r²SCAN+rVV10", "program": "The DFT code, phono3py 4.13 and FourPhonon 1.3, with our own scripts for the force constants", "known_error": "In our tests near 300 K, some in PBEsol, crystals that were too anharmonic for this method or had imaginary modes came out at 0.3 to 4 times the measured value."}, "notes": ["The crystal is taken as perfectly ordered, and any mixing of its elements on one kind of site, as in a solid solution, would usually lower the conductivity, and greatly if their masses differ widely.", "Wavevectors q are in the reciprocal axes of the conventional cell.", "The values leave out spin–orbit coupling.", "The remaining notes are on the crystal's structure and ground state.", "r²SCAN+rVV10 puts Cu's and Ag's filled d levels too high, so such a compound's gap is typically 0.6 to 1.1 eV too narrow, and can close."], "caution": "Some of these results are doubtful; see the notes after them.", "values": {"conductivity_W_per_m_K": null}, "structure": {"cell": {"a": 6.015}, "sites": [["Ag", "3c", 0, 0.5, 0.5], ["Ta", "1b", 0.5, 0.5, 0.5], ["S", "4e", 0.2762, 0.2762, 0.2762]], "relaxed_in": "r²SCAN+rVV10", "starting_structure": "a calculated one, made by putting other elements into a structure from the Materials Project or the Crystallography Open Database and relaxing it with the learned potential PET-OMat"}, "ground_state": {"method": "r²SCAN+rVV10", "program": "dft", "energy_above_hull_meV_per_atom": 34, "magnetic_order": "none"}, "notes_on_the_results": {"notes": ["The conductivity isn't settled, since at 600 K the calculated widths of its phonons are on average 12.6% of their frequencies, and we trust this perturbation theory only up to 8%. Without four-phonon scattering, whose calculated rates are unsure once they are so high, the mean width would be 7.3%. The fitted force constants give no imaginary phonon.", "The solution itself came to 0.72 W/(m K), as a mean over directions. That and the figures below may be far off, and count as no values. In our tests, crystals that were too anharmonic mostly came out at 0.4 to 0.9 times their measured conductivities, but CuI at 4 times. The force constants were fitted to the forces in 78 randomly displaced supercells, with Born charges found by perturbation theory with r²SCAN.", "The heat capacity is 1.49 MJ/(m³ K). In displacements as large as classical thermal motion's, the cubic forces are 27% of the harmonic ones. The strongest bonds set that figure, which says little of a loosely held atom. Over all the modes, most of which carry little heat, the phonons' widths are on average 12.6% of their frequencies, and would be 7.3% without four-phonon scattering. Four-phonon collisions make 50% of the scattering of those that carry the heat.", "Half of the heat is carried by phonons below 20 cm⁻¹, and nine tenths below 47, in a spectrum that reaches 397 and whose widest gap runs from 274 to 373. Half is carried by free paths of over 23 nm, in modes that hold 0.52% of the heat capacity. Half is carried by phonons that are faster than 1.6 km/s, and half by those that live longer than 14 ps. These medians follow whichever modes still carry the heat, so more scattering can raise them.", "By frequency, in steps of 10 cm⁻¹ from zero, the shares of the heat are 14, 36, 29, 6, 7 and 5%, with 3% above 60. By branch, counted from the lowest at each wavevector, the first 6 carry 29, 34, 22, 5, 4 and 4%, and the other 18 together 3%.", "These are the 8 modes with the largest shares of the heat on this mesh of 1,331 wavevectors, each with its number of equivalent wavevectors, its frequency, speed and lifetime, and their joint share: branch 3 at q = (1/11, 0, 0), ×6, 17 cm⁻¹, 3.3 km/s, 24 ps, 7.2%; branch 3 at q = (1/11, 1/11, 0), ×12, 20 cm⁻¹, 2.6 km/s, 21 ps, 7.0%; branch 2 at q = (2/11, 1/11, 0), ×24, 19 cm⁻¹, 2.4 km/s, 15 ps, 6.2%; branch 2 at q = (1/11, 0, 0), ×6, 6 cm⁻¹, 1.1 km/s, 160 ps, 5.2%; branch 1 at q = (1/11, 0, 0), ×6, 6 cm⁻¹, 1.1 km/s, 160 ps, 5.2%; branch 2 at q = (1/11, 1/11, 0), ×12, 15 cm⁻¹, 2.0 km/s, 20 ps, 4.0%; branch 1 at q = (1/11, 1/11, 0), ×12, 8 cm⁻¹, 1.1 km/s, 66 ps, 3.8%; branch 2 at q = (2/11, 1/11, 1/11), ×24, 21 cm⁻¹, 1.9 km/s, 14 ps, 3.5%. The modes nearest Γ also stand for the longer waves that the mesh misses, so their shares, and those of the lowest frequencies, depend on the mesh. The four-phonon rates are sampled at random, so the lifetime and share of a mode that is scattered mostly that way can be far off.", "It would be 104% higher without four-phonon scattering, the same with one isotope of each element, and 1% lower by relaxation times, which treat every collision as resisting the flow. The rise without four-phonon scattering is more than those collisions' share suggests, partly since it rests on modes with little other scattering, which are sampled coarsely. Tunnelling between modes gives 21% of it, or 0.15 W/(m K), which is left out of the shares of the heat above. Our own correction for the longest sound waves, which phono3py's mesh samples poorly, gives 11% of the conductivity. In grains of 100 nm, whose walls scatter every phonon, it is 0.58 W/(m K), or 81% as much. That includes 0.15 W/(m K) of tunnelling, which was calculated again with the walls' scattering added to the modes' widths. Of the heat in those grains, tunnelling aside, half is carried below 21 cm⁻¹ and nine tenths below 50, and the lowest three branches carry 80%. Tunnelling isn't calculated again for the mean values without four-phonon scattering and with one isotope of each element, but is held at 0.15 W/(m K).", "By the fitted force constants, the lowest optical mode at Γ is 37 cm⁻¹, with 90% of its kinetic energy on Ag; and the lowest mode of the waves that double the cell, at M, is 12 cm⁻¹, with 85% of its kinetic energy on Ag and 15% on S. Under 40 cm⁻¹ the fit can be off by tens of cm⁻¹, and can hide a weak instability. A mode can be low because its atoms are heavy, so these shares needn't show which atom is held most loosely.", "At 600 K its phonons are strongly damped. Heat then also shifts their frequencies, which is left out, and can change the value by a third or more.", "In its harmonic spectrum, by frozen waves, a mode at Γ or on the zone's boundary is too soft, beside the calculation's noise, to be sure of its frequency or that it's real."]}, "run_times": {"this_property": ["Drawing of randomly displaced supercells: 1 s on 4 vCPUs (AMD EPYC).", "r²SCAN+rVV10 single point, 66 runs: from 7 s (24 atoms, 12 k-points) to 29 s (40 atoms, 6 k-points) on 16 vCPUs, summing to 11 min.", "r²SCAN+rVV10 single point, 16 runs: from 12 s (24 atoms, 2×2×2 k-mesh) to 25 s (32 atoms, 6 k-points) on 4 vCPUs (AMD EPYC), summing to 4.8 min.", "r²SCAN DFPT permittivity and Born charges with their ground state (8 atoms, 5×5×5 k-mesh, further k-points of its own for the field's response): 20 s on 4 vCPUs (AMD EPYC).", "phono3py and FourPhonon, phonon Boltzmann transport with three-phonon scattering and randomly sampled four-phonon processes, after a fit of force constants to given forces (8 atoms, 1,331 three-phonon q-points): 54 s on 16 vCPUs (Intel Xeon).", "Together these used 3.6 vCPU-hours."]}}